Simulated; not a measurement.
{"material": "amorphous SiO₂/largely crystalline HfO₂ with an oxide layer of Bi, at 10.9×10¹⁴ cations/cm²", "family": "thinner and thicker dipole layers between amorphous silica and largely crystalline hafnia", "design": {"dopant": "Bi", "codopant": null, "share": 50, "cations": 12}, "added_cations_1e14_per_cm2": {"Bi": 10.88}, "method": "Learned potentials made this structure. NEP89 quenched the two films, and PET-MAD relaxed them, and then, with every mass set to 25 u, melted the middle of the stack at 5000 K, held it at 3200 K for 4.5 ps, cooled it to 1400 K in 9 ps and then to 100 K, and relaxed it. r²SCAN at 500 eV (PAW, Γ point, dipole correction) then relaxed it for up to 12 steps, towards 0.12 eV/Å. Atoms tagged 0 stayed where the potentials put them, and those tagged 2 moved as one body. The undoped stacks' and crystalline oxides' values were calculated beforehand in the DFT code, with the same PAW files. A threshold shift is the vacuum step of a blank, which is the same stack with a layer of HfO₂, less this stack's. The blank's layer has as many cations as this one. What HSE06 adds to the blank is taken from a blank with eight. No cell was tested for whether bonds still join the silica to the hafnia.", "check_against_measurements": "At this dose the method failed its check. With La, Al and Y, mean shifts from the blank were 0.37 V off, where predicting no shift gives 0.29, though the three came out in the measured order. From the stack with no layer, which wasn't the check's zero, they were 0.20 V off. The measured values were interpolated or scaled from other doses, and the other elements and quantities are unchecked at this one. No measured shift was compared for Bi.", "limits": "There is no silicon channel, gate metal or fixed charge, and the layer was put at the interface by hand. The potentials have no explicit long-range electrostatics. PET-MAD's energies favour large dipoles more than r²SCAN's do, so it probably exaggerates differences between layers. The slab's free faces can set its gap. The melt's height is fixed by an assumed volume for each oxide, which the added thickness mostly repeats.", "note": "This is one small glass. Its step scatters from glass to glass by 0.6 to 1.2 V, depending on the layer, so only the mean of many is a prediction. A state's shares are as the DFT code divides it among the atoms, and another division would give other shares.", "zero_of_the_shifts": "The blank only adds HfO₂ to HfO₂, which should shift nothing, yet its vacuum step lies 0.41 ± 0.05 V from that of the stack with no layer, for an unknown cause. So the zero of these shifts is unsure by about that much, and those from the blank were mostly more negative than the measured ones.", "threshold_shift_of_all_cells_V": {"mean": -0.987, "standard_error": 0.062, "cells": 127, "mean_from_the_stack_with_no_layer": -0.577}, "r2SCAN": {"vacuum_step_hafnia_less_silica_eV": -0.043, "slab_gap_eV": 3.088, "highest_filled_state_shares": {"O": 0.94, "Si": 0.0, "Hf": 0.06, "Bi": 0.0}, "lowest_empty_state_shares": {"O": 0.47, "Si": 0.02, "Hf": 0.02, "Bi": 0.5}, "threshold_shift_V": -1.796, "largest_force_left_eV_per_angstrom": 0.075, "dopants": {"Bi": {"effective_coordination_number": 3.71, "oxygen_bond_angstrom": 2.197, "share_of_its_oxygens_on_Si": 0.33, "share_of_its_oxygens_on_Hf": 0.55}}, "Si_O_Si_bridges": 42, "oxygens_on_one_Si": 12, "O_O_bonds": 0}, "structure_from_the_learned_potentials": {"cell_angstrom": [10.5, 10.5, 31.0], "elements": "O O O O O Si Si O O O O O O O Si O O Si O O O Si Si Si Si O O Si O O O Si O Si O O O O O O O Si O O O Si O Si O O Si Si O O Si O Si O O Si Si O O O Si O Si O O Si O Si O O O O Hf Hf O Hf Hf O O O O O O O O Hf O O Hf Hf O Hf O Hf Hf O O O Hf O Hf Hf O Hf O Hf O O O O Hf O Hf Hf O Hf O Hf O Hf O O O O O O O O O O O O O O O Hf Hf Hf O O Bi O O O O Bi Bi Bi O O Bi Bi O Bi O Bi O O O O Bi Bi O O O O Bi Bi O O", "tags": "000100001100000111100001011101001111100100100110101111101101001110011110211212212211111222212122211111211222112122121222111211122212112221212112111111111111111111111111111111", "positions_angstrom": [[8.595, 2.858, 5.092], [7.49, 2.323, 7.403], [4.572, 2.184, 7.687], [4.34, 4.923, 12.41], [8.938, 7.068, 8.344], [7.246, 3.088, 5.994], [4.482, 1.883, 6.098], [7.182, 4.684, 6.276], [6.942, 3.803, 11.452], [5.863, 0.078, 9.146], [0.291, 10.341, 7.757], [3.583, 8.041, 5.641], [9.866, 8.601, 6.051], [5.073, 6.066, 6.205], [10.054, 2.414, 5.695], [9.481, 4.127, 11.867], [1.808, 4.259, 12.052], [4.752, 1.306, 9.093], [3.368, 0.559, 9.633], [5.875, 2.416, 5.414], [7.478, 7.368, 6.242], [3.532, 6.531, 6.245], [8.811, 2.454, 8.325], [1.457, 6.432, 16.085], [6.568, 6.095, 6.779], [8.678, 3.697, 9.354], [4.431, 8.622, 10.029], [3.964, 1.973, 13.799], [2.935, 6.519, 7.765], [3.279, 4.75, 9.88], [10.207, 0.818, 5.357], [3.209, 9.513, 6.228], [0.024, 3.22, 14.04], [10.079, 9.164, 11.673], [2.596, 6.682, 11.568], [8.558, 9.247, 12.227], [9.015, 1.157, 9.24], [2.65, 5.409, 5.431], [6.499, 6.269, 8.4], [5.251, 2.306, 10.25], [4.184, 0.282, 5.853], [2.167, 3.931, 5.972], [1.125, 6.115, 9.488], [8.343, 9.506, 7.87], [10.048, 2.59, 7.305], [7.659, 6.882, 9.349], [5.302, 2.232, 12.892], [9.527, 10.202, 8.767], [8.079, 5.949, 10.579], [0.786, 3.398, 5.269], [3.062, 5.106, 11.485], [5.882, 9.301, 10.192], [9.93, 9.482, 10.102], [1.894, 8.706, 10.056], [1.405, 7.257, 10.64], [2.064, 4.099, 7.606], [3.17, 9.433, 9.407], [1.47, 6.486, 17.723], [1.741, 9.798, 5.633], [8.316, 4.362, 10.793], [8.673, 8.107, 7.075], [3.147, 9.31, 7.831], [0.141, 7.613, 11.615], [0.97, 7.762, 15.294], [7.349, 10.305, 12.49], [3.262, 2.797, 5.567], [2.335, 5.307, 8.677], [7.081, 8.276, 9.91], [6.008, 9.702, 11.774], [6.201, 2.382, 11.548], [7.39, 0.093, 14.059], [0.245, 10.005, 6.167], [3.969, 2.706, 25.841], [2.917, 6.013, 15.519], [6.601, 6.571, 18.627], [1.527, 2.705, 25.901], [6.321, 2.7, 20.593], [2.676, 4.455, 25.476], [9.177, 7.954, 23.887], [8.355, 8.241, 18.561], [0.088, 6.204, 24.377], [9.217, 9.71, 25.837], [5.305, 6.048, 22.228], [2.664, 6.132, 22.19], [6.909, 1.722, 16.307], [9.465, 6.758, 19.543], [1.162, 7.992, 20.867], [9.217, 2.709, 25.84], [6.775, 2.707, 25.894], [2.676, 0.954, 25.475], [6.456, 0.957, 24.076], [2.945, 2.184, 18.346], [7.922, 4.456, 25.468], [3.734, 4.582, 21.731], [1.527, 9.703, 25.9], [0.09, 2.706, 24.371], [9.179, 0.963, 23.883], [9.414, 4.623, 21.77], [3.724, 1.02, 21.823], [7.64, 4.231, 20.81], [4.97, 1.108, 20.3], [7.798, 1.344, 20.86], [2.676, 7.953, 25.477], [2.53, 10.086, 21.187], [7.302, 5.474, 16.989], [5.338, 6.207, 24.367], [6.452, 4.457, 24.077], [7.923, 7.956, 25.469], [2.638, 2.723, 21.459], [10.294, 5.26, 18.357], [3.929, 0.957, 23.889], [5.386, 4.572, 16.755], [6.776, 6.207, 25.892], [3.969, 9.709, 25.846], [9.586, 7.829, 21.54], [3.928, 7.961, 23.89], [9.575, 0.93, 21.6], [7.926, 0.957, 25.466], [1.204, 0.956, 24.085], [0.092, 9.704, 24.37], [0.061, 6.179, 22.302], [6.644, 6.109, 20.748], [0.434, 1.228, 20.088], [5.338, 2.706, 24.368], [8.177, 6.318, 21.976], [8.57, 4.389, 17.88], [5.132, 2.806, 22.259], [1.202, 4.457, 24.09], [1.529, 6.204, 25.908], [3.972, 6.207, 25.844], [4.067, 7.565, 20.138], [6.777, 9.707, 25.895], [7.898, 4.781, 15.036], [0.016, 4.285, 20.089], [9.174, 4.463, 23.884], [3.925, 4.461, 23.887], [9.217, 6.206, 25.848], [4.889, 9.64, 22.188], [1.204, 7.951, 24.088], [3.004, 7.997, 21.827], [5.338, 9.708, 24.371], [1.624, 2.911, 19.618], [1.243, 0.042, 15.364], [6.454, 7.958, 24.078], [4.606, 5.225, 14.544], [6.391, 2.513, 18.611], [0.315, 5.24, 15.9], [0.592, 3.374, 17.844], [0.513, 10.133, 12.552], [2.453, 9.948, 13.784], [1.082, 9.627, 19.452], [7.968, 2.111, 14.603], [3.782, 3.29, 14.753], [4.089, 0.666, 14.731], [9.669, 5.285, 14.039], [9.94, 9.303, 15.491], [7.325, 8.179, 20.558], [8.161, 1.284, 18.034], [7.133, 9.901, 18.274], [3.868, 5.919, 18.645], [10.161, 2.731, 22.272], [9.506, 9.398, 20.011], [8.481, 7.102, 16.828], [2.579, 1.579, 12.973], [5.6, 9.437, 20.059], [4.833, 2.406, 17.128], [9.822, 9.395, 17.527], [7.422, 1.281, 11.712], [9.536, 1.464, 15.948], [2.617, 4.749, 19.825], [0.997, 2.403, 15.968], [0.642, 2.593, 12.065], [10.21, 9.682, 22.346], [5.144, 4.607, 20.118]]}, "structure_after_r2SCAN": {"cell_angstrom": [10.5, 10.5, 31.0], "elements": "O O O O O Si Si O O O O O O O Si O O Si O O O Si Si Si Si O O Si O O O Si O Si O O O O O O O Si O O O Si O Si O O Si Si O O Si O Si O O Si Si O O O Si O Si O O Si O Si O O O O Hf Hf O Hf Hf O O O O O O O O Hf O O Hf Hf O Hf O Hf Hf O O O Hf O Hf Hf O Hf O Hf O O O O Hf O Hf Hf O Hf O Hf O Hf O O O O O O O O O O O O O O O Hf Hf Hf O O Bi O O O O Bi Bi Bi O O Bi Bi O Bi O Bi O O O O Bi Bi O O O O Bi Bi O O", "tags": "000100001100000111100001011101001111100100100110101111101101001110011110211212212211111222212122211111211222112122121222111211122212112221212112111111111111111111111111111111", "positions_angstrom": [[8.595, 2.858, 5.092], [7.49, 2.323, 7.403], [4.572, 2.184, 7.687], [4.428, 4.965, 12.373], [8.938, 7.068, 8.344], [7.246, 3.088, 5.994], [4.482, 1.883, 6.098], [7.182, 4.684, 6.276], [7.042, 3.773, 11.489], [5.886, 0.06, 9.131], [0.291, 10.341, 7.757], [3.583, 8.041, 5.641], [9.866, 8.601, 6.051], [5.073, 6.066, 6.205], [10.054, 2.414, 5.695], [9.632, 4.083, 11.738], [1.912, 4.179, 12.113], [4.792, 1.303, 9.095], [3.408, 0.553, 9.64], [5.875, 2.416, 5.414], [7.478, 7.368, 6.242], [3.532, 6.531, 6.245], [8.811, 2.454, 8.325], [1.771, 6.086, 16.016], [6.568, 6.095, 6.779], [8.658, 3.718, 9.305], [4.455, 8.613, 10.021], [4.037, 1.884, 13.778], [2.935, 6.519, 7.765], [3.273, 4.747, 9.88], [10.207, 0.818, 5.357], [3.209, 9.513, 6.228], [0.074, 2.912, 13.872], [10.105, 9.156, 11.651], [2.582, 6.642, 11.581], [8.585, 9.224, 12.186], [9.024, 1.159, 9.238], [2.65, 5.409, 5.431], [6.499, 6.269, 8.4], [5.338, 2.306, 10.228], [4.184, 0.282, 5.853], [2.167, 3.931, 5.972], [1.121, 6.112, 9.474], [8.343, 9.506, 7.87], [10.048, 2.59, 7.305], [7.666, 6.865, 9.356], [5.351, 2.201, 12.858], [9.527, 10.202, 8.767], [8.095, 5.932, 10.579], [0.786, 3.398, 5.269], [3.105, 5.084, 11.505], [5.905, 9.291, 10.194], [9.952, 9.461, 10.074], [1.924, 8.683, 10.054], [1.419, 7.237, 10.639], [2.064, 4.099, 7.606], [3.192, 9.426, 9.41], [1.704, 6.108, 17.639], [1.741, 9.798, 5.633], [8.384, 4.348, 10.78], [8.673, 8.107, 7.075], [3.147, 9.31, 7.831], [0.151, 7.602, 11.599], [0.999, 7.324, 15.29], [7.394, 10.287, 12.481], [3.262, 2.797, 5.567], [2.335, 5.307, 8.677], [7.098, 8.264, 9.907], [6.038, 9.693, 11.77], [6.28, 2.361, 11.544], [7.46, 0.048, 14.046], [0.245, 10.005, 6.167], [4.413, 2.394, 25.988], [3.306, 6.027, 15.486], [6.896, 6.127, 18.743], [1.971, 2.393, 26.049], [6.744, 2.462, 20.708], [3.12, 4.143, 25.623], [9.621, 7.642, 24.035], [8.742, 8.077, 18.701], [0.532, 5.892, 24.525], [9.661, 9.398, 25.985], [5.726, 5.73, 22.39], [3.092, 5.862, 22.403], [7.212, 1.313, 16.454], [9.879, 6.577, 19.619], [1.645, 7.713, 20.996], [9.661, 2.397, 25.987], [7.219, 2.395, 26.042], [3.119, 0.642, 25.622], [6.9, 0.645, 24.224], [3.544, 1.977, 18.635], [8.366, 4.144, 25.616], [4.11, 4.297, 21.917], [1.971, 9.391, 26.048], [0.534, 2.394, 24.519], [9.623, 0.651, 24.031], [9.777, 4.325, 21.944], [4.202, 0.724, 21.967], [8.01, 4.023, 20.97], [5.527, 0.787, 20.501], [8.304, 1.204, 20.94], [3.12, 7.641, 25.625], [3.021, 9.819, 21.183], [7.695, 5.303, 17.028], [5.782, 5.895, 24.515], [6.896, 4.145, 24.225], [8.367, 7.644, 25.617], [3.08, 2.409, 21.601], [10.742, 4.994, 18.623], [4.373, 0.645, 24.037], [5.825, 4.326, 16.694], [7.22, 5.895, 26.04], [4.413, 9.397, 25.994], [10.147, 7.546, 21.698], [4.371, 7.649, 24.038], [10.017, 0.66, 21.739], [8.37, 0.645, 25.614], [1.648, 0.644, 24.233], [0.535, 9.392, 24.518], [0.491, 5.84, 22.435], [7.008, 5.901, 20.879], [0.89, 0.939, 20.218], [5.782, 2.394, 24.516], [8.623, 6.152, 21.994], [9.082, 4.28, 17.855], [5.568, 2.51, 22.395], [1.646, 4.145, 24.237], [1.973, 5.892, 26.055], [4.416, 5.895, 25.991], [4.542, 7.12, 20.315], [7.221, 9.395, 26.043], [8.292, 4.677, 15.072], [0.379, 3.945, 20.281], [9.618, 4.15, 24.032], [4.369, 4.148, 24.035], [9.661, 5.894, 25.996], [5.25, 9.268, 22.258], [1.648, 7.639, 24.236], [3.51, 7.695, 21.983], [5.782, 9.395, 24.519], [2.088, 2.629, 19.758], [1.382, -0.254, 15.358], [6.898, 7.646, 24.226], [4.87, 5.048, 14.502], [6.766, 2.355, 18.703], [0.92, 4.727, 15.569], [1.12, 3.171, 17.944], [0.564, 10.134, 12.482], [2.54, 9.845, 13.714], [1.52, 9.376, 19.596], [8.156, 1.99, 14.743], [3.87, 3.195, 14.734], [4.171, 0.542, 14.656], [9.998, 5.075, 13.906], [10.126, 8.959, 15.588], [7.512, 7.963, 20.521], [8.548, 1.078, 18.146], [7.501, 9.728, 18.465], [4.354, 5.548, 18.815], [10.6, 2.435, 22.424], [9.919, 9.143, 20.175], [8.631, 7.08, 16.882], [2.659, 1.494, 12.933], [5.832, 9.169, 19.98], [5.233, 2.212, 17.204], [10.131, 9.242, 17.616], [7.483, 1.247, 11.686], [9.768, 1.501, 16.056], [2.946, 4.518, 19.999], [1.212, 2.388, 15.923], [0.797, 2.443, 11.947], [10.7, 9.404, 22.484], [5.492, 4.313, 20.269]]}, "run_times": ["melt and quench of 2 cells with the learned potential PET-MAD, 64 runs (174 atoms): 2,103 to 5,799 s each on 4 vCPUs (AMD EPYC, Intel Xeon).", "r²SCAN relaxation, 127 runs (174 atoms): 125 to 728 s each on 16 vCPUs (AMD EPYC, Intel Xeon).", "HSE06 single point, 4 runs (174 atoms): 515 to 901 s each on 16 vCPUs (AMD EPYC)."]}